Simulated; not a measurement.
{"material": "amorphous SiO₂/largely crystalline HfO₂ with an oxide layer of 75% Tb and 25% Y", "family": "dipole layers between amorphous silica and largely crystalline hafnia", "design": {"dopant": "Tb", "codopant": "Y", "share": 25}, "added_cations_1e14_per_cm2": {"Tb": 5.44, "Y": 1.81}, "method": "Learned potentials made this structure. NEP89 quenched the two films, and PET-MAD relaxed them, and then, with every mass set to 25 u, melted the middle of the stack at 5000 K, held it at 3200 K for 4.5 ps, cooled it to 1400 K in 9 ps and then to 100 K, and relaxed it. r²SCAN in our DFT code at 500 eV (PAW, Γ point, dipole correction) then relaxed it for up to 12 steps, towards 0.12 eV/Å. Atoms tagged 0 stayed where the potentials put them, and those tagged 2 moved as one body. The undoped stacks' and crystalline oxides' values were calculated beforehand in our DFT code, with the same PAW files. A threshold shift is the vacuum step of a blank, which is the same stack with a layer of HfO₂, less this stack's. The learned potential is poor for open 4f shells, so it melted Y in place of Tb, and only the DFT relaxation tells the two apart. There Tb is trivalent, with its 4f electrons held in the core, so their levels are left out of the gap.", "check_against_measurements": "This method missed its check: for six elements, differences between mean shifts were 0.32 V off, where 0.25 was allowed and predicting no change gives 0.44. That supports a large change's direction, and not its size. The other quantities are unchecked. No measured shift was compared for Tb. Measured with Y alone, in other stacks: −0.14 V for 0.1 nm of its oxide, and −0.22 V for 0.7 nm (Zheng et al., IEEE Transactions on Electron Devices, 2022).", "limits": "There is no silicon channel, gate metal or fixed charge, and the layer was put at the interface by hand. The potentials have no explicit long-range electrostatics. PET-MAD's energies favour large dipoles more than r²SCAN's do, so it probably exaggerates differences between layers. The slab's free faces can set its gap. The melt's height is fixed by an assumed volume for each oxide, which the added thickness mostly repeats.", "note": "This is one small glass. Its step scatters from glass to glass by 0.6 to 1.2 V, depending on the layer, so only the mean of many is a prediction. A state's shares are as our DFT code divides it among the atoms, and another division would give other shares.", "caution": "Some of these results are doubtful; see the notes after them.", "zero_of_the_shifts": "The blank only adds HfO₂ to HfO₂, which should shift nothing, yet its vacuum step lies 0.26 ± 0.05 V from that of the stack with no layer, for an unknown cause. So the zero of these shifts is unsure by about that much, and those from the blank were mostly more negative than the measured ones.", "threshold_shift_of_all_cells_V": {"mean": -0.45, "standard_error": 0.07, "cells": 126, "mean_from_the_stack_with_no_layer": -0.193}, "r2SCAN": {"vacuum_step_hafnia_less_silica_eV": -0.578, "slab_gap_eV": 4.409, "highest_filled_state_shares": {"O": 0.95, "Si": 0.0, "Hf": 0.05, "Tb": 0.0, "Y": 0.0}, "lowest_empty_state_shares": {"O": 0.58, "Si": 0.08, "Hf": 0.21, "Tb": 0.08, "Y": 0.04}, "threshold_shift_V": -0.698, "largest_force_left_eV_per_angstrom": 0.068, "dopants": {"Tb": {"effective_coordination_number": 5.38, "oxygen_bond_angstrom": 2.286, "share_of_its_oxygens_on_Si": 0.5, "share_of_its_oxygens_on_Hf": 0.54}, "Y": {"effective_coordination_number": 4.47, "oxygen_bond_angstrom": 2.241, "share_of_its_oxygens_on_Si": 0.6, "share_of_its_oxygens_on_Hf": 0.3}}, "Si_O_Si_bridges": 39, "oxygens_on_one_Si": 18, "O_O_bonds": 0}, "structure_from_the_learned_potentials": {"cell_angstrom": [10.5, 10.5, 29.0], "elements": "O O O O O O Si O Si Si Si O O O O O Si Si Si O O O O O O Si Si Si O O O Si O O O O Si O O O O Si O O O O Si Si O O Si Si O O Si O O O O O Si Si Si Si O O O Si O O O Si O O Hf O O Hf Hf Hf O O O Hf O O O O Hf O O O Hf O O Hf O O O O Hf O Hf O O Hf O O O O O O Hf Hf Hf O Hf Hf O O O Hf Hf O Hf O O O Hf O Hf O O O O O O O O Hf Hf O O Hf O Tb O O Tb Tb Tb O O Y O O Y O O O O O Tb Tb", "tags": "01000110010010111010110110011101111010000110111101110000110000011010101022221112112112212212212122211122122221112211111112221112121121212122221111111111111111111111", "positions_angstrom": [[2.609, 7.785, 8.221], [6.38, 6.972, 12.25], [5.663, 5.964, 8.438], [4.306, 8.141, 6.273], [8.296, 1.01, 6.11], [8.858, 7.77, 12.084], [9.444, 1.96, 13.732], [8.242, 5.737, 7.433], [5.286, 4.387, 8.372], [9.417, 4.202, 11.559], [10.488, 8.053, 6.387], [6.395, 3.799, 7.363], [3.517, 5.582, 11.027], [2.153, 3.563, 5.653], [5.291, 3.845, 9.895], [1.263, 9.67, 9.418], [1.677, 5.752, 11.231], [8.825, 5.439, 5.947], [1.282, 8.062, 9.078], [3.838, 4.085, 7.71], [4.057, 1.225, 9.509], [1.253, 7.125, 10.389], [0.274, 1.742, 5.943], [6.96, 8.924, 14.284], [2.615, 10.482, 14.487], [6.728, 1.001, 6.44], [0.624, 3.317, 6.187], [2.738, 9.883, 12.942], [7.657, 7.014, 9.749], [9.858, 0.297, 10.831], [6.477, 1.127, 8.068], [5.481, 0.398, 9.179], [0.224, 5.092, 12.022], [6.212, 0.007, 10.528], [5.156, 4.312, 12.539], [6.797, 8.0, 7.457], [0.686, 3.486, 9.337], [1.538, 8.068, 5.869], [9.853, 0.628, 8.137], [2.889, 5.972, 6.198], [6.051, 10.086, 6.016], [7.266, 6.822, 18.02], [1.356, 1.842, 9.69], [4.785, 4.361, 5.293], [3.24, 2.961, 11.307], [1.606, 4.596, 9.982], [5.487, 3.18, 13.698], [0.196, 0.391, 9.516], [9.567, 6.902, 5.649], [9.763, 3.501, 10.099], [2.914, 1.566, 10.568], [7.763, 6.8, 11.372], [9.976, 4.324, 5.617], [4.895, 9.647, 8.338], [7.15, 6.618, 8.25], [6.222, 2.207, 5.456], [8.727, 10.225, 18.041], [8.892, 5.645, 15.069], [7.487, 4.775, 5.184], [0.604, 3.731, 7.742], [3.409, 4.463, 6.176], [5.507, 8.925, 7.019], [6.265, 3.812, 5.742], [4.315, 4.168, 11.14], [2.661, 0.513, 11.742], [0.049, 7.833, 8.039], [9.011, 3.046, 12.594], [2.859, 7.511, 6.638], [8.171, 5.214, 11.503], [9.984, 9.557, 6.038], [8.538, 0.569, 13.656], [9.77, 0.587, 6.531], [8.849, 3.718, 21.802], [1.856, 8.969, 21.809], [7.099, 10.382, 22.287], [3.599, 1.323, 23.816], [6.906, 3.608, 17.573], [1.441, 9.468, 15.863], [3.527, 0.849, 18.493], [5.351, 2.47, 23.39], [0.088, 7.839, 19.384], [6.525, 3.701, 14.893], [3.604, 9.014, 23.767], [9.042, 9.021, 19.7], [3.491, 10.193, 20.208], [1.852, 6.247, 21.999], [7.102, 6.573, 23.811], [1.997, 2.258, 18.904], [7.101, 5.132, 22.286], [1.852, 3.719, 21.805], [7.349, 7.813, 19.34], [5.354, 3.716, 21.803], [3.6, 10.382, 22.291], [7.402, 7.727, 16.676], [8.851, 8.967, 21.805], [6.938, 0.99, 18.637], [0.102, 6.573, 23.814], [5.349, 0.995, 22.002], [7.101, 1.324, 23.812], [8.407, 5.657, 17.992], [1.876, 4.228, 19.416], [1.986, 7.413, 15.701], [8.85, 2.47, 23.387], [3.602, 3.764, 23.761], [2.042, 5.434, 17.921], [1.853, 7.718, 23.391], [1.851, 0.996, 22.001], [0.1, 1.324, 23.814], [3.603, 6.571, 23.812], [3.563, 7.675, 19.607], [5.172, 2.188, 18.804], [3.682, 4.772, 20.093], [0.101, 10.384, 22.29], [3.601, 5.132, 22.285], [8.494, 4.085, 16.296], [5.247, 10.028, 18.338], [5.287, 8.622, 19.716], [3.079, 5.672, 16.228], [7.038, 4.826, 20.151], [9.844, 3.495, 17.73], [0.748, 0.827, 16.368], [5.352, 7.719, 23.387], [1.851, 2.47, 23.389], [0.1, 9.015, 23.765], [5.375, 4.43, 19.049], [4.339, 4.259, 17.204], [8.446, 2.106, 19.383], [8.851, 0.994, 21.999], [1.872, 8.709, 19.694], [5.349, 8.967, 21.803], [5.337, 2.658, 16.418], [5.722, 6.317, 18.265], [5.352, 6.244, 21.997], [7.093, 10.176, 20.196], [7.098, 9.015, 23.762], [2.118, 9.727, 17.917], [7.101, 3.766, 23.764], [3.661, 1.464, 16.62], [0.098, 3.766, 23.761], [0.101, 5.134, 22.287], [8.852, 7.719, 23.39], [8.852, 6.246, 22.0], [0.139, 10.336, 20.113], [8.792, 4.102, 19.471], [0.077, 4.782, 20.144], [2.01, 2.2, 15.07], [4.164, 2.977, 14.645], [6.746, 1.068, 16.602], [10.433, 1.334, 18.333], [9.946, 9.588, 12.633], [8.13, 9.884, 15.788], [5.845, 1.767, 13.072], [2.079, 6.316, 12.757], [0.509, 6.307, 14.311], [1.78, 4.634, 15.174], [1.464, 8.927, 12.835], [6.261, 10.26, 12.644], [4.69, 6.359, 14.907], [9.214, 2.618, 15.196], [0.499, 1.566, 13.555], [10.171, 8.952, 15.084], [4.183, 9.145, 12.789], [6.918, 6.826, 14.672], [4.202, 6.888, 12.849]]}, "structure_after_r2SCAN": {"cell_angstrom": [10.5, 10.5, 29.0], "elements": "O O O O O O Si O Si Si Si O O O O O Si Si Si O O O O O O Si Si Si O O O Si O O O O Si O O O O Si O O O O Si Si O O Si Si O O Si O O O O O Si Si Si Si O O O Si O O O Si O O Hf O O Hf Hf Hf O O O Hf O O O O Hf O O O Hf O O Hf O O O O Hf O Hf O O Hf O O O O O O Hf Hf Hf O Hf Hf O O O Hf Hf O Hf O O O Hf O Hf O O O O O O O O Hf Hf O O Hf O Tb O O Tb Tb Tb O O Y O O Y O O O O O Tb Tb", "tags": "01000110010010111010110110011101111010000110111101110000110000011010101022221112112112212212212122211122122221112211111112221112121121212122221111111111111111111111", "positions_angstrom": [[2.609, 7.785, 8.221], [6.386, 7.026, 12.118], [5.663, 5.964, 8.438], [4.306, 8.141, 6.273], [8.296, 1.01, 6.11], [8.917, 7.667, 12.079], [9.434, 1.993, 13.596], [8.242, 5.737, 7.433], [5.286, 4.387, 8.372], [9.362, 4.223, 11.471], [10.488, 8.053, 6.387], [6.395, 3.799, 7.363], [3.491, 5.654, 10.826], [2.153, 3.563, 5.653], [5.306, 3.829, 9.874], [1.277, 9.694, 9.382], [1.637, 5.756, 11.148], [8.825, 5.439, 5.947], [1.279, 8.086, 9.06], [3.838, 4.085, 7.71], [4.043, 1.281, 9.419], [1.197, 7.149, 10.355], [0.274, 1.742, 5.943], [6.966, 9.008, 14.07], [2.648, 10.574, 14.319], [6.728, 1.001, 6.44], [0.624, 3.317, 6.187], [2.761, 9.945, 12.804], [7.708, 7.083, 9.697], [9.853, 0.316, 10.796], [6.477, 1.127, 8.068], [5.457, 0.424, 9.148], [0.161, 5.118, 11.92], [6.193, 0.044, 10.485], [5.114, 4.521, 12.417], [6.797, 8.0, 7.457], [0.65, 3.478, 9.318], [1.538, 8.068, 5.869], [9.853, 0.628, 8.137], [2.889, 5.972, 6.198], [6.051, 10.086, 6.016], [7.264, 6.95, 17.779], [1.348, 1.865, 9.644], [4.785, 4.361, 5.293], [3.232, 3.026, 11.242], [1.573, 4.591, 9.938], [5.525, 3.369, 13.516], [0.204, 0.404, 9.499], [9.567, 6.902, 5.649], [9.717, 3.482, 10.035], [2.913, 1.638, 10.487], [7.78, 6.803, 11.304], [9.976, 4.324, 5.617], [4.895, 9.647, 8.338], [7.15, 6.618, 8.25], [6.222, 2.207, 5.456], [8.72, 10.382, 17.791], [8.906, 5.706, 14.847], [7.487, 4.775, 5.184], [0.604, 3.731, 7.742], [3.409, 4.463, 6.176], [5.507, 8.925, 7.019], [6.265, 3.812, 5.742], [4.28, 4.258, 11.044], [2.626, 0.573, 11.625], [0.049, 7.833, 8.039], [8.94, 3.089, 12.508], [2.859, 7.511, 6.638], [8.098, 5.2, 11.361], [9.984, 9.557, 6.038], [8.533, 0.609, 13.502], [9.77, 0.587, 6.531], [8.856, 3.898, 21.502], [1.863, 9.149, 21.508], [7.107, 10.563, 21.987], [3.607, 1.503, 23.516], [6.912, 3.719, 17.361], [1.462, 9.55, 15.652], [3.53, 0.993, 18.225], [5.358, 2.65, 23.09], [0.099, 8.006, 19.061], [6.546, 3.901, 14.706], [3.612, 9.194, 23.467], [9.059, 9.168, 19.421], [3.508, 10.339, 19.919], [1.86, 6.427, 21.699], [7.109, 6.754, 23.511], [2.006, 2.406, 18.618], [7.108, 5.313, 21.985], [1.859, 3.9, 21.504], [7.362, 7.949, 19.088], [5.362, 3.896, 21.503], [3.608, 10.562, 21.99], [7.414, 7.868, 16.447], [8.858, 9.147, 21.505], [6.944, 1.151, 18.364], [0.11, 6.754, 23.513], [5.357, 1.176, 21.701], [7.109, 1.504, 23.511], [8.4, 5.786, 17.72], [1.874, 4.366, 19.153], [1.992, 7.512, 15.494], [8.858, 2.651, 23.086], [3.61, 3.945, 23.461], [2.039, 5.614, 17.697], [1.861, 7.898, 23.091], [1.859, 1.177, 21.7], [0.108, 1.505, 23.514], [3.61, 6.752, 23.512], [3.585, 7.834, 19.324], [5.162, 2.324, 18.547], [3.672, 4.934, 19.818], [0.109, 10.564, 21.989], [3.609, 5.313, 21.985], [8.488, 4.177, 16.07], [5.255, 10.181, 18.04], [5.297, 8.797, 19.432], [3.078, 5.781, 16.012], [7.052, 5.009, 19.875], [9.871, 3.65, 17.491], [0.742, 0.91, 16.116], [5.359, 7.899, 23.087], [1.859, 2.65, 23.089], [0.108, 9.195, 23.464], [5.379, 4.553, 18.827], [4.333, 4.384, 16.988], [8.447, 2.259, 19.124], [8.858, 1.174, 21.699], [1.889, 8.844, 19.416], [5.357, 9.148, 21.502], [5.325, 2.795, 16.194], [5.728, 6.43, 17.987], [5.359, 6.425, 21.696], [7.082, 10.334, 19.904], [7.106, 9.196, 23.461], [2.16, 9.851, 17.646], [7.109, 3.947, 23.463], [3.659, 1.599, 16.36], [0.106, 3.946, 23.46], [0.108, 5.314, 21.986], [8.859, 7.899, 23.09], [8.86, 6.426, 21.699], [0.146, 10.487, 19.825], [8.798, 4.252, 19.215], [0.083, 4.949, 19.861], [2.006, 2.326, 14.859], [4.194, 3.106, 14.425], [6.733, 1.212, 16.333], [10.429, 1.496, 18.058], [9.938, 9.551, 12.565], [8.136, 9.973, 15.599], [5.924, 2.0, 12.834], [2.089, 6.254, 12.656], [0.47, 6.389, 14.164], [1.761, 4.706, 15.016], [1.525, 8.936, 12.719], [6.258, 10.44, 12.578], [4.677, 6.473, 14.703], [9.196, 2.619, 15.071], [0.484, 1.631, 13.366], [10.177, 9.019, 14.894], [4.22, 9.263, 12.634], [6.92, 6.898, 14.463], [4.179, 7.008, 12.656]]}, "notes_on_the_results": {"known_limit": "Where our DFT code holds a lanthanide's 4f shell in the core, it uses pslibrary's PAW files with an added f projector. That projector was set by agreement with VASP, so a repeat in VASP isn't wholly independent. "}, "run_times": ["melt and quench of 2 cells with the learned potential PET-MAD, 64 runs (164 atoms): 2,499 to 4,549 s each on 4 vCPUs (AMD EPYC, Intel Xeon).", "r²SCAN relaxation in our DFT code, 127 runs (164 atoms): 147 to 1,082 s each on 16 vCPUs (AMD EPYC, Intel Xeon).", "HSE06 single point in our DFT code, 4 runs (164 atoms): 562 to 1,181 s each on 16 vCPUs (AMD EPYC, Intel Xeon)."]}